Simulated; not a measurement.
{"material": "amorphous SiO₂/largely crystalline HfO₂ with an oxide layer of 75% Ti and 25% Be", "family": "dipole layers between amorphous silica and largely crystalline hafnia", "design": {"dopant": "Ti", "codopant": "Be", "share": 25}, "added_cations_1e14_per_cm2": {"Be": 1.81, "Ti": 5.44}, "method": "Learned potentials made this structure. NEP89 quenched the two films, and PET-MAD relaxed them, and then, with every mass set to 25 u, melted the middle of the stack at 5000 K, held it at 3200 K for 4.5 ps, cooled it to 1400 K in 9 ps and then to 100 K, and relaxed it. r²SCAN at 500 eV (PAW, Γ point, dipole correction) then relaxed it for up to 12 steps, towards 0.12 eV/Å. Atoms tagged 0 stayed where the potentials put them, and those tagged 2 moved as one body. The undoped stacks' and crystalline oxides' values were calculated beforehand in the DFT code, with the same PAW files. A threshold shift is the vacuum step of a blank, which is the same stack with a layer of HfO₂, less this stack's.", "check_against_measurements": "This method missed its check: for six elements, differences between mean shifts were 0.32 V off, where 0.25 was allowed and predicting no change gives 0.44. That supports a large change's direction, and not its size. The other quantities are unchecked. No measured shift was compared for Be. Measured with Ti alone, in other stacks: about +0.25 V for 1 nm of its oxide (Maeng et al., Applied Physics Letters 96, 082905, 2010).", "limits": "There is no silicon channel, gate metal or fixed charge, and the layer was put at the interface by hand. The potentials have no explicit long-range electrostatics. PET-MAD's energies favour large dipoles more than r²SCAN's do, so it probably exaggerates differences between layers. The slab's free faces can set its gap. The melt's height is fixed by an assumed volume for each oxide, which the added thickness mostly repeats.", "note": "This is one small glass. Its step scatters from glass to glass by 0.6 to 1.2 V, depending on the layer, so only the mean of many is a prediction. A state's shares are as the DFT code divides it among the atoms, and another division would give other shares.", "zero_of_the_shifts": "The blank only adds HfO₂ to HfO₂, which should shift nothing, yet its vacuum step lies 0.26 ± 0.05 V from that of the stack with no layer, for an unknown cause. So the zero of these shifts is unsure by about that much, and those from the blank were mostly more negative than the measured ones. This layer's mean shift is negative from the blank and positive from the stack with no layer, so the calculation doesn't show which way it moves a threshold.", "threshold_shift_of_all_cells_V": {"mean": -0.066, "standard_error": 0.066, "cells": 126, "mean_from_the_stack_with_no_layer": 0.199}, "r2SCAN": {"vacuum_step_hafnia_less_silica_eV": -1.177, "slab_gap_eV": 3.09, "highest_filled_state_shares": {"Si": 0.0, "O": 0.95, "Hf": 0.04, "Ti": 0.0, "Be": 0.0}, "lowest_empty_state_shares": {"Si": 0.01, "O": 0.21, "Hf": 0.03, "Ti": 0.75, "Be": 0.0}, "threshold_shift_V": 0.326, "largest_force_left_eV_per_angstrom": 0.07, "dopants": {"Be": {"effective_coordination_number": 3.71, "oxygen_bond_angstrom": 1.628, "share_of_its_oxygens_on_Si": 0.5, "share_of_its_oxygens_on_Hf": 0.75}, "Ti": {"effective_coordination_number": 3.93, "oxygen_bond_angstrom": 1.822, "share_of_its_oxygens_on_Si": 0.45, "share_of_its_oxygens_on_Hf": 0.3}}, "Si_O_Si_bridges": 41, "oxygens_on_one_Si": 14, "O_O_bonds": 0}, "structure_from_the_learned_potentials": {"cell_angstrom": [10.5, 10.5, 29.0], "elements": "Si O Si O O O O O O Si O O O O Si Si O Si O Si O O O O Si O Si Si O O Si O O Si Si Si O O O Si O Si O O O Si Si Si Si O O O O O O O O O O O Si Si O O Si O O Si O O O O O O O Hf Hf O O Hf O O O Hf O O Hf O Hf O O Hf O Hf O O Hf Hf O O Hf O O Hf O O O O Hf Hf Hf O O O O O Hf O Hf O O O O O O O O Hf Hf O O O Hf Hf Hf O O O O O O Hf Hf O O Ti O Be Ti O Be O O Ti Ti O O Ti Ti O O O O O O O", "tags": "0001010000110101000111100111100111110110010100100001100100011101111000111121211111212121212121111122121121212222111221222221121112212212122212221111111111111111111111", "positions_angstrom": [[9.522, 5.212, 6.628], [1.116, 10.161, 7.838], [8.882, 2.516, 6.621], [2.696, 9.606, 11.825], [2.77, 6.05, 5.795], [6.808, 2.551, 15.426], [8.828, 3.955, 5.844], [6.67, 3.954, 9.194], [2.35, 8.626, 5.913], [1.227, 9.735, 6.248], [2.937, 6.914, 12.092], [9.714, 7.268, 10.8], [7.623, 1.512, 6.354], [4.222, 8.229, 10.286], [9.323, 7.994, 6.567], [3.336, 4.406, 9.38], [2.025, 3.406, 5.533], [4.542, 7.228, 9.078], [2.175, 1.933, 7.584], [3.308, 0.435, 11.112], [6.461, 0.876, 13.281], [0.805, 1.781, 9.812], [2.627, 1.792, 11.692], [5.944, 7.46, 8.26], [6.15, 8.318, 6.88], [4.934, 0.403, 11.24], [8.279, 7.63, 11.487], [10.449, 8.155, 9.632], [2.952, 0.333, 9.534], [8.635, 5.38, 7.995], [1.447, 2.0, 6.126], [7.706, 0.526, 10.962], [6.281, 2.56, 11.15], [8.322, 8.465, 14.552], [10.049, 3.666, 13.45], [1.426, 2.714, 11.031], [1.71, 0.561, 5.405], [4.221, 3.07, 9.602], [5.555, 4.928, 12.522], [3.375, 7.465, 6.364], [9.518, 6.581, 5.785], [6.833, 3.939, 16.183], [7.717, 8.217, 6.46], [4.264, 5.719, 9.682], [3.365, 7.484, 7.989], [2.111, 4.739, 6.509], [2.773, 8.154, 11.082], [8.258, 4.146, 8.97], [6.875, 0.624, 7.52], [3.033, 4.495, 7.804], [9.944, 7.774, 8.073], [8.43, 3.856, 13.118], [0.31, 3.027, 12.134], [5.924, 9.937, 6.972], [8.842, 2.826, 8.219], [9.907, 9.678, 9.976], [4.935, 7.755, 5.908], [0.576, 4.932, 7.007], [10.242, 9.147, 5.879], [1.525, 8.02, 10.009], [8.312, 9.969, 9.9], [5.759, 2.717, 9.565], [5.98, 1.523, 8.512], [7.57, 8.592, 10.366], [6.352, 1.008, 11.695], [8.674, 4.269, 10.509], [7.473, 6.293, 11.742], [1.67, 0.915, 8.736], [10.326, 1.927, 6.249], [8.086, 10.448, 8.365], [2.064, 4.093, 10.357], [0.188, 5.161, 13.674], [8.009, 9.979, 15.148], [10.364, 6.218, 17.95], [1.501, 4.598, 23.59], [8.426, 10.161, 18.337], [8.506, 6.043, 22.06], [8.494, 3.552, 19.712], [4.073, 8.545, 17.44], [10.318, 7.667, 19.423], [5.321, 10.315, 15.744], [1.544, 8.74, 18.975], [6.749, 2.208, 21.584], [10.269, 2.326, 19.454], [1.494, 2.155, 23.527], [3.163, 4.992, 14.052], [3.25, 3.451, 23.166], [1.51, 6.34, 19.918], [6.751, 3.458, 23.17], [3.361, 3.696, 17.924], [5.004, 9.849, 23.587], [3.249, 2.342, 19.452], [10.248, 7.45, 21.569], [3.227, 7.687, 19.348], [8.435, 1.026, 19.95], [1.499, 1.082, 19.825], [5.087, 10.254, 18.305], [5.284, 8.335, 15.895], [6.754, 10.178, 21.773], [8.507, 9.855, 23.584], [6.78, 2.38, 19.505], [3.254, 4.922, 21.775], [1.364, 4.412, 16.166], [6.748, 7.644, 19.466], [10.251, 10.177, 21.763], [10.188, 3.65, 17.861], [3.249, 2.2, 21.579], [8.14, 4.942, 16.136], [5.004, 0.792, 22.064], [10.254, 8.704, 23.153], [1.502, 0.789, 22.052], [10.243, 2.204, 21.573], [1.41, 1.912, 16.81], [4.986, 8.846, 19.764], [8.466, 8.826, 19.815], [8.502, 2.162, 23.536], [5.004, 6.04, 22.063], [8.524, 6.289, 19.868], [3.256, 8.703, 23.157], [6.764, 7.456, 21.578], [3.258, 7.449, 21.574], [3.256, 10.174, 21.766], [4.998, 4.601, 23.595], [6.714, 8.946, 17.788], [5.09, 6.279, 19.853], [1.504, 7.407, 23.522], [5.07, 1.052, 19.936], [1.574, 4.896, 18.187], [8.681, 4.976, 18.269], [8.514, 7.412, 23.535], [6.753, 4.928, 21.781], [1.343, 9.761, 16.241], [8.502, 0.796, 22.058], [1.503, 6.035, 22.056], [4.932, 4.958, 18.248], [4.997, 2.158, 23.54], [6.786, 0.97, 17.951], [5.009, 7.408, 23.533], [8.503, 4.606, 23.591], [10.253, 4.922, 21.77], [3.254, 6.157, 18.026], [6.759, 8.705, 23.163], [10.25, 3.452, 23.162], [1.505, 9.849, 23.577], [9.687, 8.66, 17.644], [6.713, 0.77, 15.031], [8.22, 8.426, 12.931], [7.11, 6.188, 16.255], [4.256, 6.048, 13.13], [5.662, 5.072, 16.071], [0.574, 3.003, 16.049], [6.788, 3.682, 17.823], [10.086, 0.774, 18.093], [1.48, 0.426, 17.653], [0.464, 8.234, 16.3], [4.655, 7.425, 14.32], [9.814, 8.049, 14.919], [1.586, 5.511, 14.773], [7.329, 4.495, 11.85], [5.077, 3.553, 19.71], [10.258, 2.794, 14.77], [1.713, 7.042, 15.729], [7.208, 7.518, 15.372], [1.506, 3.564, 19.681], [6.856, 6.329, 17.866], [3.362, 0.762, 18.071]]}, "structure_after_r2SCAN": {"cell_angstrom": [10.5, 10.5, 29.0], "elements": "Si O Si O O O O O O Si O O O O Si Si O Si O Si O O O O Si O Si Si O O Si O O Si Si Si O O O Si O Si O O O Si Si Si Si O O O O O O O O O O O Si Si O O Si O O Si O O O O O O O Hf Hf O O Hf O O O Hf O O Hf O Hf O O Hf O Hf O O Hf Hf O O Hf O O Hf O O O O Hf Hf Hf O O O O O Hf O Hf O O O O O O O O Hf Hf O O O Hf Hf Hf O O O O O O Hf Hf O O Ti O Be Ti O Be O O Ti Ti O O Ti Ti O O O O O O O", "tags": "0001010000110101000111100111100111110110010100100001100100011101111000111121211111212121212121111122121121212222111221222221121112212212122212221111111111111111111111", "positions_angstrom": [[9.522, 5.212, 6.628], [1.116, 10.161, 7.838], [8.882, 2.516, 6.621], [2.686, 9.598, 11.823], [2.77, 6.05, 5.795], [7.037, 2.481, 15.145], [8.828, 3.955, 5.844], [6.67, 3.954, 9.194], [2.35, 8.626, 5.913], [1.227, 9.735, 6.248], [2.913, 6.901, 12.063], [9.774, 7.206, 10.745], [7.623, 1.512, 6.354], [4.239, 8.227, 10.291], [9.323, 7.994, 6.567], [3.342, 4.394, 9.379], [2.025, 3.406, 5.533], [4.542, 7.228, 9.078], [2.175, 1.933, 7.584], [3.311, 0.427, 11.121], [6.632, 0.69, 13.257], [0.795, 1.765, 9.8], [2.634, 1.789, 11.684], [5.944, 7.46, 8.26], [6.15, 8.318, 6.88], [4.93, 0.378, 11.289], [8.358, 7.61, 11.43], [10.485, 8.14, 9.609], [2.959, 0.338, 9.537], [8.635, 5.38, 7.995], [1.447, 2.0, 6.126], [7.71, 0.438, 10.925], [6.335, 2.48, 11.141], [8.652, 8.469, 14.352], [10.097, 3.595, 13.436], [1.43, 2.692, 11.011], [1.71, 0.561, 5.405], [4.245, 3.077, 9.619], [5.613, 4.832, 12.212], [3.375, 7.465, 6.364], [9.518, 6.581, 5.785], [7.224, 3.868, 15.867], [7.717, 8.217, 6.46], [4.251, 5.723, 9.689], [3.365, 7.484, 7.989], [2.111, 4.739, 6.509], [2.776, 8.156, 11.07], [8.258, 4.146, 8.97], [6.875, 0.624, 7.52], [3.033, 4.495, 7.804], [9.944, 7.774, 8.073], [8.475, 3.809, 13.131], [0.295, 2.958, 12.093], [5.924, 9.937, 6.972], [8.842, 2.826, 8.219], [9.927, 9.649, 9.974], [4.935, 7.755, 5.908], [0.576, 4.932, 7.007], [10.242, 9.147, 5.879], [1.56, 8.029, 9.972], [8.329, 9.907, 9.867], [5.779, 2.703, 9.588], [5.98, 1.523, 8.512], [7.614, 8.493, 10.265], [6.388, 0.931, 11.695], [8.723, 4.28, 10.489], [7.596, 6.3, 11.885], [1.67, 0.915, 8.736], [10.326, 1.927, 6.249], [8.086, 10.448, 8.365], [2.061, 4.074, 10.342], [0.293, 5.075, 13.584], [8.392, 9.929, 15.103], [10.764, 5.959, 17.723], [1.948, 4.411, 23.257], [8.853, 9.974, 17.939], [8.953, 5.856, 21.726], [8.916, 3.368, 19.412], [4.46, 8.34, 17.184], [10.763, 7.484, 19.089], [5.637, 10.102, 15.586], [1.967, 8.568, 18.68], [7.196, 2.021, 21.251], [10.687, 2.116, 19.116], [1.942, 1.968, 23.194], [3.37, 4.836, 13.775], [3.697, 3.264, 22.833], [1.965, 6.161, 19.598], [7.198, 3.27, 22.837], [3.799, 3.533, 17.614], [5.451, 9.662, 23.253], [3.679, 2.179, 19.125], [10.695, 7.263, 21.236], [3.656, 7.518, 19.043], [8.842, 0.829, 19.579], [1.939, 0.906, 19.492], [5.501, 10.079, 17.986], [5.62, 8.116, 15.627], [7.201, 9.99, 21.44], [8.954, 9.668, 23.251], [7.211, 2.203, 19.158], [3.701, 4.734, 21.441], [1.685, 4.276, 15.896], [7.184, 7.495, 19.167], [10.698, 9.99, 21.43], [10.514, 3.388, 17.486], [3.696, 2.013, 21.245], [8.55, 4.838, 15.837], [5.451, 0.605, 21.731], [10.701, 8.517, 22.819], [1.949, 0.602, 21.718], [10.69, 2.017, 21.239], [1.792, 1.832, 16.557], [5.414, 8.686, 19.47], [8.935, 8.654, 19.432], [8.949, 1.975, 23.203], [5.451, 5.853, 21.73], [8.939, 6.114, 19.579], [3.702, 8.516, 22.823], [7.211, 7.269, 21.244], [3.705, 7.262, 21.241], [3.703, 9.986, 21.433], [5.445, 4.414, 23.261], [7.116, 8.773, 17.504], [5.522, 6.111, 19.532], [1.951, 7.22, 23.189], [5.528, 0.878, 19.593], [2.024, 4.746, 17.884], [9.077, 4.802, 17.988], [8.961, 7.225, 23.202], [7.2, 4.741, 21.448], [1.825, 9.703, 15.849], [8.949, 0.609, 21.725], [1.95, 5.848, 21.722], [5.358, 4.798, 17.95], [5.444, 1.971, 23.207], [7.207, 0.82, 17.524], [5.456, 7.221, 23.2], [8.95, 4.419, 23.258], [10.7, 4.735, 21.437], [3.679, 5.982, 17.708], [7.206, 8.518, 22.829], [10.696, 3.265, 22.829], [1.952, 9.662, 23.244], [10.143, 8.447, 17.255], [7.012, 0.663, 15.0], [8.358, 8.566, 12.767], [7.557, 6.094, 15.993], [4.365, 5.974, 12.868], [6.075, 5.035, 15.789], [0.729, 2.92, 15.99], [7.198, 3.548, 17.502], [10.533, 0.55, 17.773], [1.931, 0.312, 17.31], [0.867, 8.228, 15.864], [4.917, 7.29, 14.042], [10.183, 8.052, 14.499], [1.806, 5.388, 14.52], [7.429, 4.497, 11.831], [5.515, 3.379, 19.396], [10.334, 2.709, 14.737], [2.031, 6.911, 15.481], [7.595, 7.431, 15.122], [1.9, 3.379, 19.33], [7.323, 6.189, 17.587], [3.801, 0.624, 17.743]]}, "run_times": ["melt and quench of 2 cells with the learned potential PET-MAD, 64 runs (166 atoms): 2,324 to 5,666 s each on 4 vCPUs (AMD EPYC, Intel Xeon).", "r²SCAN relaxation, 128 runs (166 atoms): 115 to 806 s each on 16 vCPUs (AMD EPYC, Intel Xeon).", "HSE06 single point, 4 runs (166 atoms): 637 to 804 s each on 16 vCPUs (AMD EPYC, Intel Xeon)."]}